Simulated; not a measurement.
{"formula": "Ag2PS3", "space_group": "P2_1/c", "property": "refractive index and optical absorption", "method": {"name": "r²SCAN by independent particles, moved to HSE06's gap, without excitons, local fields, phonons or spin–orbit coupling", "program": "dft", "known_error": "In our tests on 54 crystals with direct gaps over 1.2 eV, it missed the refractive index measured below the gap by 3% on average, while Abbe numbers were about a quarter too high, and absorption near the edge was often only half the measured."}, "notes": ["The onsets share the error of HSE06's gap. In our tests on 80 compounds of Cu or Ag, HSE06 missed the measured gap by 0.35 eV on average, and was usually too narrow.", "Coordinates of k are in the reciprocal axes of the conventional cell.", "The remaining notes are on the crystal's structure and ground state.", "r²SCAN puts Cu's and Ag's filled d levels too high, so such a compound's gap is typically 0.6 to 1.1 eV too narrow, and can close."], "caution": "The crystal's structure or ground state is in some doubt; see the notes after the results.", "structure": {"cell": {"a": 6.678, "b": 11.585, "c": 20.026, "beta": 93.4}, "sites": [["Ag", "4e", -0.0142, 0.1512, 0.1299], ["Ag", "4e", 0.0379, 0.1231, 0.8852], ["Ag", "4e", 0.0131, 0.5923, 0.1564], ["Ag", "4e", 0.4258, 0.697, 0.4952], ["Ag", "4e", 0.4078, 0.5405, 0.9043], ["Ag", "4e", 0.4151, 0.7086, 0.1997], ["P", "4e", 0.0396, 0.0947, 0.5126], ["P", "4e", 0.3305, 0.5037, 0.7319], ["P", "4e", 0.442, 0.0101, 0.1269], ["S", "4e", 0.0375, 0.6191, 0.8915], ["S", "4e", 0.1573, 0.6467, 0.7322], ["S", "4e", 0.1354, 0.6916, 0.0537], ["S", "4e", 0.1792, 0.1472, 0.2463], ["S", "4e", 0.1979, 0.0226, 0.0609], ["S", "4e", 0.3347, 0.1129, 0.4986], ["S", "4e", 0.3936, 0.6574, 0.3725], ["S", "4e", 0.4108, 0.1428, 0.8881], ["S", "4e", 0.4208, 0.0136, 0.7037]], "relaxed_in": "r²SCAN", "starting_structure": "a measured one from the Crystallography Open Database"}, "values": {"refractive_index_at_long_wavelengths": 2.48, "electronic_permittivity": 6.13, "refractive_index_at_589_nm": 2.62, "refractive_index_at_589_nm_by_polarisation": {"along c": 2.58, "along b": 2.62, "perpendicular to the bc plane": 2.67}, "birefringence_at_long_wavelengths": 0.074, "birefringence_at_589_nm": 0.09, "abbe_number": 13, "onset_of_direct_absorption_at_1_per_μm_eV": 3.12, "onset_above_band_gap_eV": 0.12, "onset_of_direct_absorption_at_10_per_μm_eV": 3.57, "direct_absorption_at_589_nm_per_μm": 0, "efficiency_of_an_ideal_solar_cell_0.5_μm_thick_by_direct_absorption_percent": 3.2}, "ground_state": {"method": "r²SCAN", "program": "dft", "energy_above_hull_meV_per_atom": 0, "magnetic_order": "none"}, "notes_on_the_results": {"notes": ["Every transition is moved up by 0.72 eV, which makes the least direct gap 3.06 eV, as in HSE06. The band gap in HSE06 is 2.99 eV, and without phonons nothing is absorbed between the two.", "The transition across r²SCAN's least direct gap, at a point near k = (0.1, 0.31, 0.05), is weak: its Kane energy 2|p|²/m is 0.10 eV, as a mean over polarisations. The first transition at that point whose mean Kane energy is 1 eV or more lies 0.71 eV higher.", "Some polarisation reaches 1 per μm at 3.06 eV, and at 3.31 eV all of them do, a spread of 0.25 eV. The first polarisation lies along b and the last at 22° from c, 90° apart.", "Up to 10 eV, the mean ε₂, smoothed by 0.1 eV, has a peak of 7.7 at 5.1 eV.", "Sunlight (AM1.5G) offers 1.9 mA/cm² above the band gap of 2.99 eV, of which a film 500 nm thick on a mirror, with no reflection at its front, absorbs 1.3 by direct transitions. With only the radiative loss of a perfect absorber with that gap, a film's efficiency would be 3.2%.", "The remaining notes are on the crystal's structure and ground state.", "The crystal's relaxation moved far from the starting structure."]}, "run_times": {"this_property": ["HSE06 single point with band energies (72 atoms, 4 k-points, bands at 3 k-points): 77 s on 32 vCPUs (AMD EPYC).", "r²SCAN single point with independent-particle optics (72 atoms, 12 k-points, 6-point k-mesh for the optics, 655 bands, k·p interpolation between the k-points): 2.3 min on 16 vCPUs (AMD EPYC).", "r²SCAN single point with independent-particle optics (72 atoms, 12 k-points, 1 k-point for the optics, 116 empty bands): 79 s on 16 vCPUs (AMD EPYC).", "Together these used 98 vCPU-minutes."]}}